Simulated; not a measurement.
{"formula": "Pt6Cu5", "space_group": "P-1", "property": "Bader charges", "method": {"name": "r²SCAN, with Bader's analysis of the density", "program": "our DFT code", "known_error": "In our tests on over 100 crystals, our DFT code's and VASP's mean charges of an element differed by 0.01 e in the median, and by about 0.3 e at most, in perchlorates, where our DFT code's match a calculation with all the electrons."}, "notes": ["Sites are numbered by element in the order of the structure's list, and are given only where an element's atoms differ by 0.05 e or more.", "A Bader charge is not an oxidation state: in a salt it's usually smaller, and in an alloy it also counts how the atoms share the space.", "Our own script averages the atoms' charges, and gives any maximum of the density on a bond between two like atoms of a non-metal or metalloid to those atoms.", "Electrons between the atoms, as in an electride, count as an atom's unless the density has a maximum there.", "The values leave out spin–orbit coupling.", "The remaining notes are on the crystal's structure and ground state.", "Another structure of this formula, one from Alexandria in space group P1, lies 7 meV per atom below the crystal."], "values": {"mean_charges_e": {"Pt": -0.3, "Cu": 0.36}, "charges_of_unlike_sites_e": {"Pt1": -0.29, "Pt2": -0.27, "Pt3": -0.34}, "mean_basin_volumes_Å3": {"Pt": 16.4, "Cu": 10.5}}, "structure": {"cell": {"a": 4.63, "b": 6.024, "c": 6.044, "alpha": 107.81, "beta": 97.68, "gamma": 104.64}, "sites": [["Pt", "2i", 0.176, 0.7334, 0.6266], ["Pt", "2i", 0.3598, 0.4524, 0.2646], ["Pt", "2i", 0.4487, 0.8213, 0.0943], ["Cu", "1a", 0, 0, 0], ["Cu", "2i", 0.0904, 0.3584, 0.8171], ["Cu", "2i", 0.2715, 0.0904, 0.4555]], "relaxed_in": "r²SCAN", "starting_structure": "a calculated one from the Alexandria database"}, "ground_state": {"method": "r²SCAN", "program": "our DFT code", "energy_above_hull_meV_per_atom": 53, "magnetic_order": "none"}, "run_times": {"this_property": ["Our DFT code, r²SCAN single point with Bader charges (11 atoms, 616 k-points): 42 s on 16 vCPUs (Intel Xeon)."]}}